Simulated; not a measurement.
{"formula": "GaGe2Bi", "space_group": "I-42d", "property": "orbital make-up of the electronic states", "method": {"name": "r²SCAN+rVV10, with Löwdin's projections of the states", "program": "our DFT code", "known_error": "In our tests on 61 crystals, our DFT code and VASP agreed within 0.05 eV on a centre and 1 point on a share nine times in ten, but another choice of orbitals often changes a share by 10 to 60% of itself, and typically moves a centre by 0.1 eV, or by 0.3 for an early metal's d and 0.7 for a metal's p."}, "notes": ["Our DFT code projects the states on free atoms' orbitals, made orthogonal by Löwdin's method, and our own script averages over energy, so counts and shares are approximate.", "A shell's centre is the mean energy of the middle 80% of its filled states, over all its element's atoms, and its marks are the means around their 10% and 90% points. Its count includes its share of the bonds, so a formally empty shell has one too.", "Energies are from the Fermi level, and states are counted down to −17 eV. A shell may have gaps between its marks, so its centre is a mean and needn't be a level. Weight in a distant band can pull a mark far out, and the centre too.", "Densities of states are of both spins, and are converged to about 5%, except beside narrow peaks and in dips. Those at the Fermi level are averaged over about 0.1 eV, so beside a steep edge they take in its tail.", "The rest of the states lies in shells that aren't named, such as most elements' outer s, or in no orbital, as between the atoms.", "These states are calculated without spin–orbit coupling, which would split Bi 6p."], "values": {"filled_shells": {"Ga 4s": {"electrons_per_atom": 1.1, "centre_eV": -7.29, "lower_mark_eV": -10.4, "upper_mark_eV": -3.6}, "Ga 4p": {"electrons_per_atom": 2.1, "centre_eV": -4.02, "lower_mark_eV": -9.7, "upper_mark_eV": -1.2}, "Ge 4s": {"electrons_per_atom": 1.4, "centre_eV": -8.81, "lower_mark_eV": -11.8, "upper_mark_eV": -4.7}, "Ge 4p": {"electrons_per_atom": 2.7, "centre_eV": -3.21, "lower_mark_eV": -8.5, "upper_mark_eV": -1.2}, "Bi 6s": {"electrons_per_atom": 1.6, "centre_eV": -11.56, "lower_mark_eV": -12.9, "upper_mark_eV": -7.1}, "Bi 6p": {"electrons_per_atom": 3.0, "centre_eV": -3.42, "lower_mark_eV": -8.3, "upper_mark_eV": -1.4}}, "states_at_the_fermi_level_per_eV_per_atom": 0.073, "mean_states_per_eV_per_atom_in_ranges_from_the_fermi_level": {"−1.5 to 0 eV": 0.28, "−0.3 to 0 eV": 0.072, "0 to 0.3 eV": 0.059, "0 to 1.5 eV": 0.34}, "shares_at_the_fermi_level_percent": {"Ge 4p": 50, "Ga 4p": 17, "Bi 6p": 15, "Ge 4s": 8, "Bi 6s": 5, "Ga 4s": 3, "the rest": 2}, "states_at_the_fermi_level_per_eV_per_atom_of_its_element": {"Ga 4s": 0.008, "Ga 4p": 0.049, "Ge 4s": 0.012, "Ge 4p": 0.073, "Bi 6s": 0.015, "Bi 6p": 0.044}}, "structure": {"cell": {"a": 5.995, "c": 12.063}, "sites": [["Ga", "4a", 0, 0, 0], ["Ge", "8d", 0.2083, 0.25, 0.125], ["Bi", "4b", 0, 0, 0.5]], "relaxed_in": "r²SCAN+rVV10", "starting_structure": "a calculated one from the Alexandria database"}, "ground_state": {"method": "r²SCAN+rVV10", "program": "our DFT code", "energy_above_hull_meV_per_atom": 108, "magnetic_order": "none"}, "notes_on_the_results": {"notes": ["Within 1.5 eV of the Fermi level the density of states, per eV and atom and averaged over about 0.1 eV, is highest (0.58) at the lower end of that range. Within 1.5 eV of the Fermi level it is lowest (0.051) at +0.10 eV."]}, "run_times": {"this_property": ["Our DFT code, r²SCAN+rVV10 single point with density of states (8 atoms, 7×7×7 k-mesh, 12×12×12 k-mesh for the density of states): 59 s on 16 vCPUs (Intel Xeon)."]}}